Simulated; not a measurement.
{"formula": "Sr2MnN3", "space_group": "P-1", "property": "magnetic ordering temperature, exchange couplings and magnons", "method": {"name": "r²SCAN linear response, with a classical Monte Carlo", "program": "The DFT code and UppASD 6.0.2"}, "notes": ["The spins are turned slightly, with all the electrons free to relax, and the energy is mapped on E = −Σ J e·e over pairs of unit vectors, so a positive J favours parallel spins.", "The magnons are from linear spin-wave theory without anisotropy.", "The Curie–Weiss temperature is much rougher than an ordering temperature, and can have the wrong sign where couplings compete.", "A coupling's neighbours are the number of such pairs that an atom of its first site has, on average.", "With the same couplings, quantum spins S would have mean-field and Curie–Weiss temperatures (S + 1)/S times as large as these classical ones.", "The remaining notes are on the crystal's structure and ground state.", "r²SCAN can choose the wrong magnetic order, or give one to a crystal that really has none."], "caution": "The crystal's structure or ground state is in some doubt; see the notes after the results.", "values": {"neel_temperature_K": 48, "mean_field_temperature_K": 549, "curie_weiss_temperature_K": -511, "model_keeps_the_order": true, "magnon_bandwidth_meV": 109, "fastest_magnon_speed_km_per_s": 51, "slowest_magnon_speed_km_per_s": 15, "mean_spins_with_what_they_induce_μB": {"Mn": 1.29}, "chief_couplings": [{"pair": "Mn–Mn", "distance_Å": 2.44, "neighbours": 1, "spins": "opposed", "J_meV": -132.6}, {"pair": "Mn–Mn", "distance_Å": 4.8, "neighbours": 1, "spins": "opposed", "J_meV": -1.9}, {"pair": "Mn–Mn", "distance_Å": 4.83, "neighbours": 1, "spins": "opposed", "J_meV": -2.7}, {"pair": "Mn–Mn", "distance_Å": 6.64, "neighbours": 2, "spins": "parallel", "J_meV": 1.3}, {"pair": "Mn–Mn", "distance_Å": 6.64, "neighbours": 1, "spins": "opposed", "J_meV": 0.1}]}, "structure": {"cell": {"a": 5.662, "b": 5.952, "c": 6.641, "alpha": 73.13, "beta": 68.42, "gamma": 64.2}, "sites": [["Sr", "2i", 0.0807, 0.1885, 0.1619], ["Sr", "2i", 0.3418, 0.5566, 0.301], ["Mn", "2i", 0.3632, 0.0587, 0.6805], ["N", "2i", 0.1488, 0.3604, 0.7368], ["N", "2i", 0.3054, 0.9285, 0.4904], ["N", "2i", 0.3846, 0.8373, 0.9109]], "relaxed_in": "r²SCAN", "starting_structure": "a guess, made by putting other elements into another crystal's structure, and relaxing or resizing it with learned potentials"}, "ground_state": {"method": "r²SCAN", "program": "dft", "energy_above_hull_meV_per_atom": 0, "magnetic_order": "antiferromagnetic"}, "notes_on_the_results": {"notes": ["In this calculation it is an insulator.", "All of one atom's couplings add up to: Mn +142 meV. In such a sum each counts as positive where it favours this order. The model fades them out between 7 and 14 Å, and each sum is of the faded ones, though the chief couplings are given whole. In the model, parallel spins lie 137 meV per spin above this order, with the structure held.", "In the model this order is stable against every small turn, so no spiral, canting or other order lies lower.", "The response is on a k-mesh of 180 points, with a smearing of 0.05 eV.", "For Cr, Mn, Fe and Ni, r²SCAN's couplings are usually too strong (judging by Alaei et al., arXiv:2504.15764). Classical spins order too low, which partly hides that in the temperature.", "The remaining notes are on the crystal's structure and ground state.", "Without a U, the gap in r²SCAN of a compound with moments on an open d shell can be several times too narrow."]}, "run_times": {"this_property": ["r²SCAN single point (12 atoms, 80 k-points, spin-polarised, light settings): 7 s on 16 vCPUs (AMD EPYC).", "r²SCAN single point with exchange couplings (12 atoms, 180 k-points, spin-polarised): 4.5 min on 16 vCPUs (Intel Xeon).", "UppASD, classical Heisenberg Monte Carlo temperature scan with the model's ground state and spin waves (2 spins and 123 couplings per cell, supercells of some thousands of spins): 2.5 min on 2 vCPUs (AMD EPYC).", "Together these used 78 vCPU-minutes."]}}